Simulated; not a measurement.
{"series": "Dopants on 3.12% of the O sites of rutile GeO₂ (2.2×10²¹ cm⁻³)", "what_changes": "the dopant", "about": "These values are gathered from the members' own records, and the series may have further members that aren't given here. A pair of members is compared in the methods that have both. The methods disagree on it if two put it in opposite orders, each by more than any stated margin, and it's otherwise too close to tell if one is within that margin. Signs are counted likewise. A percentage is null where the mean size is within the margin. Agreement between methods doesn't show that they're right.", "quantities": [{"quantity": "free electrons for each dopant, with holes negative", "methods_and_checks": ["Plane-wave PAW calculations in VASP 6.6.1 (our patched build) of ordered supercells with the undoped lattice, on r²SCAN's structures (with rVV10 in a layered host), with no spin–orbit coupling. Our own script unfolds their bands onto the host's."], "members": [{"member": "H", "note": "In r²SCAN, TASK and LAK its carriers are neither clearly free nor clearly bound. In HSE06 its free carriers couldn't be counted reliably."}, {"member": "F", "HSE06": 1.0, "r²SCAN": 1.0, "TASK": 1.0, "LAK": 1.0}, {"member": "Cl", "HSE06": 1.0, "r²SCAN": 1.0, "TASK": 1.0, "LAK": 1.0}], "agreement": {"margin": 0.15, "all methods": {"on_each_member's_sign": {"agree": 2, "disagree": 0}, "on_each_pair's_order": {"agree": 0, "disagree": 0, "too_close_to_tell": 1}}, "r²SCAN against HSE06": {"on_each_member's_sign": {"agree": 2, "disagree": 0}, "on_each_pair's_order": {"agree": 0, "disagree": 0, "too_close_to_tell": 1}, "mean_difference": 0.0, "mean_absolute_difference_as_percent_of_the_mean_size": 0.0, "mean_absolute_difference_in_changes_between_members_as_percent_of_their_mean_size": null}, "TASK against HSE06": {"on_each_member's_sign": {"agree": 2, "disagree": 0}, "on_each_pair's_order": {"agree": 0, "disagree": 0, "too_close_to_tell": 1}, "mean_difference": 0.0, "mean_absolute_difference_as_percent_of_the_mean_size": 0.0, "mean_absolute_difference_in_changes_between_members_as_percent_of_their_mean_size": null}, "LAK against HSE06": {"on_each_member's_sign": {"agree": 2, "disagree": 0}, "on_each_pair's_order": {"agree": 0, "disagree": 0, "too_close_to_tell": 1}, "mean_difference": 0.0, "mean_absolute_difference_as_percent_of_the_mean_size": 0.0, "mean_absolute_difference_in_changes_between_members_as_percent_of_their_mean_size": null}}}, {"quantity": "the change in the gap between the host's band edges, at the undoped lattice, in eV", "methods_and_checks": ["Plane-wave PAW calculations in VASP 6.6.1 (our patched build) of ordered supercells with the undoped lattice, on r²SCAN's structures (with rVV10 in a layered host), with no spin–orbit coupling. Our own script unfolds their bands onto the host's. None of these functionals has the carriers' dynamical screening, which narrows a real doped crystal's gap, and only the hybrid has part of their exchange. The gap's narrowing by carriers missed our check: for Si in β-Ga₂O₃ and Zn in GaAs, HSE06 gave only about 12% of that inferred from measurements, and the meta-GGAs about 5%. For 11 isovalent dopants in tetrahedral hosts and In₂O₃, HSE06's change of gap, with the lattice free, always had the measured sign, and a median error of 0.02 eV, or 18% (15 to 34% in the meta-GGAs). It missed our check on the differences between one host's dopants. The array's shape matters. For 147 dopants in two shapes of cell, scaled to one concentration, r²SCAN's change of gap differed by a median of 0.012 eV (28% of it), and for one in ten by over 0.04 eV, or more than its own size. The edges are the host's own, at Γ and at Γ, and each is the mean of any states that the dopant splits, at one k-point of the cell. Its own states, a split-off one or another valley may lie further into the gap."], "members": [{"member": "H", "note": "In r²SCAN, TASK and LAK its carriers are neither clearly free nor clearly bound. In HSE06 its free carriers couldn't be counted reliably.", "HSE06": 0.331, "r²SCAN": 0.445, "TASK": 0.405, "LAK": 0.425}, {"member": "F", "HSE06": -0.269, "r²SCAN": -0.087, "TASK": -0.1, "LAK": -0.094}, {"member": "Cl", "HSE06": -0.22, "r²SCAN": -0.025, "TASK": -0.061, "LAK": -0.014}], "agreement": {"margin": 0.01, "all methods": {"on_each_member's_sign": {"agree": 3, "disagree": 0}, "on_each_pair's_order": {"agree": 3, "disagree": 0}}, "r²SCAN against HSE06": {"on_each_member's_sign": {"agree": 3, "disagree": 0}, "on_each_pair's_order": {"agree": 3, "disagree": 0}, "mean_difference": 0.164, "mean_absolute_difference_as_percent_of_the_mean_size": 59.9, "mean_absolute_difference_in_changes_between_members_as_percent_of_their_mean_size": 13.5}, "TASK against HSE06": {"on_each_member's_sign": {"agree": 3, "disagree": 0}, "on_each_pair's_order": {"agree": 3, "disagree": 0}, "mean_difference": 0.134, "mean_absolute_difference_as_percent_of_the_mean_size": 49.0, "mean_absolute_difference_in_changes_between_members_as_percent_of_their_mean_size": 15.8}, "LAK against HSE06": {"on_each_member's_sign": {"agree": 3, "disagree": 0}, "on_each_pair's_order": {"agree": 3, "disagree": 0}, "mean_difference": 0.158, "mean_absolute_difference_as_percent_of_the_mean_size": 57.9, "mean_absolute_difference_in_changes_between_members_as_percent_of_their_mean_size": 18.7}}}, {"quantity": "the change in the gap once the lattice is free, in eV", "methods_and_checks": ["Plane-wave PAW calculations in VASP 6.6.1 (our patched build) of ordered supercells with the undoped lattice, on r²SCAN's structures (with rVV10 in a layered host), with no spin–orbit coupling. Our own script unfolds their bands onto the host's. None of these functionals has the carriers' dynamical screening, which narrows a real doped crystal's gap, and only the hybrid has part of their exchange. The gap's narrowing by carriers missed our check: for Si in β-Ga₂O₃ and Zn in GaAs, HSE06 gave only about 12% of that inferred from measurements, and the meta-GGAs about 5%. For 11 isovalent dopants in tetrahedral hosts and In₂O₃, HSE06's change of gap, with the lattice free, always had the measured sign, and a median error of 0.02 eV, or 18% (15 to 34% in the meta-GGAs). It missed our check on the differences between one host's dopants. The array's shape matters. For 147 dopants in two shapes of cell, scaled to one concentration, r²SCAN's change of gap differed by a median of 0.012 eV (28% of it), and for one in ten by over 0.04 eV, or more than its own size. The edges are the host's own, at Γ and at Γ, and each is the mean of any states that the dopant splits, at one k-point of the cell. Its own states, a split-off one or another valley may lie further into the gap. To that is added the undoped host's change of gap, in r²SCAN, under the strain that would free the doped cell."], "members": [{"member": "H", "note": "In r²SCAN, TASK and LAK its carriers are neither clearly free nor clearly bound. In HSE06 its free carriers couldn't be counted reliably.", "HSE06": 0.143, "r²SCAN": 0.257, "TASK": 0.218, "LAK": 0.237}, {"member": "F", "HSE06": -0.541, "r²SCAN": -0.359, "TASK": -0.372, "LAK": -0.366}, {"member": "Cl", "HSE06": -0.778, "r²SCAN": -0.583, "TASK": -0.619, "LAK": -0.571}], "agreement": {"margin": 0.01, "all methods": {"on_each_member's_sign": {"agree": 3, "disagree": 0}, "on_each_pair's_order": {"agree": 3, "disagree": 0}}, "r²SCAN against HSE06": {"on_each_member's_sign": {"agree": 3, "disagree": 0}, "on_each_pair's_order": {"agree": 3, "disagree": 0}, "mean_difference": 0.164, "mean_absolute_difference_as_percent_of_the_mean_size": 33.6, "mean_absolute_difference_in_changes_between_members_as_percent_of_their_mean_size": 8.8}, "TASK against HSE06": {"on_each_member's_sign": {"agree": 3, "disagree": 0}, "on_each_pair's_order": {"agree": 3, "disagree": 0}, "mean_difference": 0.134, "mean_absolute_difference_as_percent_of_the_mean_size": 27.6, "mean_absolute_difference_in_changes_between_members_as_percent_of_their_mean_size": 10.2}, "LAK against HSE06": {"on_each_member's_sign": {"agree": 3, "disagree": 0}, "on_each_pair's_order": {"agree": 3, "disagree": 0}, "mean_difference": 0.159, "mean_absolute_difference_as_percent_of_the_mean_size": 32.6, "mean_absolute_difference_in_changes_between_members_as_percent_of_their_mean_size": 12.3}}}, {"quantity": "the lattice's mean linear strain over the dopants' density, in Å³", "methods_and_checks": ["r²SCAN in VASP 6.6.1 (our patched build): the stress of an ordered supercell, relaxed at the undoped lattice, over the host's stiffness. Against measured lattices, for 17 dopants in Si, Ge, diamond, GaAs, GaSb and two oxides, the median error in the strain over the dopants' density was 0.25 Å³, or 9%, with every sign right, which passed our check. In those oxides, Nb's in SrTiO₃ was 1% too large, and Sn's in In₂O₃ 37% too small. It has no layered host."], "members": [{"member": "H", "note": "In r²SCAN, TASK and LAK its carriers are neither clearly free nor clearly bound. In HSE06 its free carriers couldn't be counted reliably.", "r²SCAN": 2.16}, {"member": "F", "r²SCAN": 2.87}, {"member": "Cl", "r²SCAN": 6.3}]}, {"quantity": "the Fermi level's depth into the conduction band, in eV", "methods_and_checks": ["Plane-wave PAW calculations in VASP 6.6.1 (our patched build) of ordered supercells with the undoped lattice, on r²SCAN's structures (with rVV10 in a layered host), with no spin–orbit coupling. Our own script unfolds their bands onto the host's. The rise of the absorption edge, or of the Fermi level over the valence edge, missed our check: for 10 donors in oxides and GaN, HSE06's was always above the measured one, by a median of 0.24 eV, or 82%, and the meta-GGAs' by 0.23 to 0.29 eV. It had the right order in 39 of the 41 pairs of one lab's samples that differ by over 0.05 eV. Between two shapes of cell, for 120 donors and acceptors in r²SCAN, the dopant's effect on the Fermi level differed by a median of 0.006 eV (2% of its depth), and for one in ten by over 0.04 eV (9%). Its effect on the mass differed by under 4% of the mass for nine in ten."], "members": [{"member": "F", "HSE06": 1.622, "r²SCAN": 1.54, "TASK": 1.465, "LAK": 1.517}, {"member": "Cl", "HSE06": 1.563, "r²SCAN": 1.482, "TASK": 1.395, "LAK": 1.454}], "agreement": {"margin": 0.03, "all methods": {"on_each_member's_sign": {"agree": 2, "disagree": 0}, "on_each_pair's_order": {"agree": 1, "disagree": 0}}, "r²SCAN against HSE06": {"on_each_member's_sign": {"agree": 2, "disagree": 0}, "on_each_pair's_order": {"agree": 1, "disagree": 0}, "mean_difference": -0.0815, "mean_absolute_difference_as_percent_of_the_mean_size": 5.1, "mean_absolute_difference_in_changes_between_members_as_percent_of_their_mean_size": 1.7}, "TASK against HSE06": {"on_each_member's_sign": {"agree": 2, "disagree": 0}, "on_each_pair's_order": {"agree": 1, "disagree": 0}, "mean_difference": -0.162, "mean_absolute_difference_as_percent_of_the_mean_size": 10.2, "mean_absolute_difference_in_changes_between_members_as_percent_of_their_mean_size": 18.6}, "LAK against HSE06": {"on_each_member's_sign": {"agree": 2, "disagree": 0}, "on_each_pair's_order": {"agree": 1, "disagree": 0}, "mean_difference": -0.107, "mean_absolute_difference_as_percent_of_the_mean_size": 6.7, "mean_absolute_difference_in_changes_between_members_as_percent_of_their_mean_size": 6.8}}}, {"quantity": "the electrons' optical mass, in free electron masses", "methods_and_checks": ["Plane-wave PAW calculations in VASP 6.6.1 (our patched build) of ordered supercells with the undoped lattice, on r²SCAN's structures (with rVV10 in a layered host), with no spin–orbit coupling. Our own script unfolds their bands onto the host's. The masses missed our check against measured plasma energies: for 10 pairs of host and dopant, HSE06's median error was 32%, and the meta-GGAs' 19 to 34%. In HSE06, Mo in In₂O₃ got no mass, and counts as a miss. P in Ge was within 1%, Sn in In₂O₃ about 10% too light, C in GaAs 45% too heavy, and Nb in SrTiO₃ 65% too light. Two labs' masses for Al in ZnO themselves differ by a factor of 1.8. Between two shapes of cell, for 120 donors and acceptors in r²SCAN, the dopant's effect on the Fermi level differed by a median of 0.006 eV (2% of its depth), and for one in ten by over 0.04 eV (9%). Its effect on the mass differed by under 4% of the mass for nine in ten."], "members": [{"member": "F", "HSE06": 0.514, "r²SCAN": 0.56, "TASK": 0.564, "LAK": 0.555}, {"member": "Cl", "HSE06": 0.553, "r²SCAN": 0.607, "TASK": 0.619, "LAK": 0.605}], "agreement": {"margin": 0.04, "all methods": {"on_each_member's_sign": {"agree": 2, "disagree": 0}, "on_each_pair's_order": {"agree": 0, "disagree": 0, "too_close_to_tell": 1}}, "r²SCAN against HSE06": {"on_each_member's_sign": {"agree": 2, "disagree": 0}, "on_each_pair's_order": {"agree": 0, "disagree": 0, "too_close_to_tell": 1}, "mean_difference": 0.05, "mean_absolute_difference_as_percent_of_the_mean_size": 9.4, "mean_absolute_difference_in_changes_between_members_as_percent_of_their_mean_size": null}, "TASK against HSE06": {"on_each_member's_sign": {"agree": 2, "disagree": 0}, "on_each_pair's_order": {"agree": 0, "disagree": 0, "too_close_to_tell": 1}, "mean_difference": 0.058, "mean_absolute_difference_as_percent_of_the_mean_size": 10.9, "mean_absolute_difference_in_changes_between_members_as_percent_of_their_mean_size": null}, "LAK against HSE06": {"on_each_member's_sign": {"agree": 2, "disagree": 0}, "on_each_pair's_order": {"agree": 0, "disagree": 0, "too_close_to_tell": 1}, "mean_difference": 0.0465, "mean_absolute_difference_as_percent_of_the_mean_size": 8.7, "mean_absolute_difference_in_changes_between_members_as_percent_of_their_mean_size": null}}}, {"quantity": "the electrons' optical mass over that of the undoped host's rigid bands with as many, less one, in %", "methods_and_checks": ["Plane-wave PAW calculations in VASP 6.6.1 (our patched build) of ordered supercells with the undoped lattice, on r²SCAN's structures (with rVV10 in a layered host), with no spin–orbit coupling. Our own script unfolds their bands onto the host's. Between two shapes of cell, for 120 donors and acceptors in r²SCAN, the dopant's effect on the Fermi level differed by a median of 0.006 eV (2% of its depth), and for one in ten by over 0.04 eV (9%). Its effect on the mass differed by under 4% of the mass for nine in ten."], "members": [{"member": "F", "HSE06": -3.0, "r²SCAN": 1.0, "TASK": 1.0, "LAK": 1.0}, {"member": "Cl", "HSE06": 4.0, "r²SCAN": 9.0, "TASK": 10.0, "LAK": 10.0}], "agreement": {"margin": 8.0, "all methods": {"on_each_member's_sign": {"agree": 0, "disagree": 0, "too_close_to_tell": 2}, "on_each_pair's_order": {"agree": 0, "disagree": 0, "too_close_to_tell": 1}}, "r²SCAN against HSE06": {"on_each_member's_sign": {"agree": 0, "disagree": 0, "too_close_to_tell": 2}, "on_each_pair's_order": {"agree": 0, "disagree": 0, "too_close_to_tell": 1}, "mean_difference": 4.5, "mean_absolute_difference_as_percent_of_the_mean_size": null, "mean_absolute_difference_in_changes_between_members_as_percent_of_their_mean_size": null}, "TASK against HSE06": {"on_each_member's_sign": {"agree": 0, "disagree": 0, "too_close_to_tell": 2}, "on_each_pair's_order": {"agree": 0, "disagree": 0, "too_close_to_tell": 1}, "mean_difference": 5.0, "mean_absolute_difference_as_percent_of_the_mean_size": null, "mean_absolute_difference_in_changes_between_members_as_percent_of_their_mean_size": null}, "LAK against HSE06": {"on_each_member's_sign": {"agree": 0, "disagree": 0, "too_close_to_tell": 2}, "on_each_pair's_order": {"agree": 0, "disagree": 0, "too_close_to_tell": 1}, "mean_difference": 5.0, "mean_absolute_difference_as_percent_of_the_mean_size": null, "mean_absolute_difference_in_changes_between_members_as_percent_of_their_mean_size": null}}}, {"quantity": "the rise of the vertical absorption edge with electrons, at the undoped lattice, in eV", "methods_and_checks": ["Plane-wave PAW calculations in VASP 6.6.1 (our patched build) of ordered supercells with the undoped lattice, on r²SCAN's structures (with rVV10 in a layered host), with no spin–orbit coupling. Our own script unfolds their bands onto the host's. None of these functionals has the carriers' dynamical screening, which narrows a real doped crystal's gap, and only the hybrid has part of their exchange. The rise of the absorption edge, or of the Fermi level over the valence edge, missed our check: for 10 donors in oxides and GaN, HSE06's was always above the measured one, by a median of 0.24 eV, or 82%, and the meta-GGAs' by 0.23 to 0.29 eV. It had the right order in 39 of the 41 pairs of one lab's samples that differ by over 0.05 eV."], "members": [{"member": "F", "HSE06": 1.652, "r²SCAN": 1.751, "TASK": 1.673, "LAK": 1.723}, {"member": "Cl", "HSE06": 1.642, "r²SCAN": 1.755, "TASK": 1.641, "LAK": 1.74}], "agreement": {"margin": 0.03, "all methods": {"on_each_member's_sign": {"agree": 2, "disagree": 0}, "on_each_pair's_order": {"agree": 0, "disagree": 0, "too_close_to_tell": 1}}, "r²SCAN against HSE06": {"on_each_member's_sign": {"agree": 2, "disagree": 0}, "on_each_pair's_order": {"agree": 0, "disagree": 0, "too_close_to_tell": 1}, "mean_difference": 0.106, "mean_absolute_difference_as_percent_of_the_mean_size": 6.4, "mean_absolute_difference_in_changes_between_members_as_percent_of_their_mean_size": null}, "TASK against HSE06": {"on_each_member's_sign": {"agree": 2, "disagree": 0}, "on_each_pair's_order": {"agree": 0, "disagree": 0, "too_close_to_tell": 1}, "mean_difference": 0.01, "mean_absolute_difference_as_percent_of_the_mean_size": 0.7, "mean_absolute_difference_in_changes_between_members_as_percent_of_their_mean_size": null}, "LAK against HSE06": {"on_each_member's_sign": {"agree": 2, "disagree": 0}, "on_each_pair's_order": {"agree": 0, "disagree": 0, "too_close_to_tell": 1}, "mean_difference": 0.0845, "mean_absolute_difference_as_percent_of_the_mean_size": 5.1, "mean_absolute_difference_in_changes_between_members_as_percent_of_their_mean_size": null}}}, {"quantity": "the scattering potential for electrons, in eV Å³", "methods_and_checks": ["Plane-wave PAW calculations in VASP 6.6.1 (our patched build) of ordered supercells with the undoped lattice, on r²SCAN's structures (with rVV10 in a layered host), with no spin–orbit coupling. Our own script unfolds their bands onto the host's. The array folds host states near the conduction edge onto each other, and the dopant's self-consistent potential mixes them. The scattering potential is the root-mean-square matrix element between those that first become nearly level, about 1.89 eV from the edge and 0.90 Å⁻¹ apart, times the cell's volume. Where a second band is nearly level at the same wavevector, the mean includes the element with it too, which may be zero by symmetry. In the Born approximation the rate of scattering between them goes as its square. It isn't a mobility, and says nothing of scattering between other states. It's left out where the dopant mixes them strongly with further levels. It hasn't been checked against measurements."], "members": [{"member": "F", "HSE06": 37.0, "r²SCAN": 31.0, "TASK": 32.0, "LAK": 35.0}, {"member": "Cl", "HSE06": 59.0, "r²SCAN": 52.0, "TASK": 59.0, "LAK": 53.0}], "agreement": {"margin": 10.0, "all methods": {"on_each_member's_sign": {"agree": 2, "disagree": 0}, "on_each_pair's_order": {"agree": 1, "disagree": 0}}, "r²SCAN against HSE06": {"on_each_member's_sign": {"agree": 2, "disagree": 0}, "on_each_pair's_order": {"agree": 1, "disagree": 0}, "mean_difference": -6.5, "mean_absolute_difference_as_percent_of_the_mean_size": 13.5, "mean_absolute_difference_in_changes_between_members_as_percent_of_their_mean_size": 4.5}, "TASK against HSE06": {"on_each_member's_sign": {"agree": 2, "disagree": 0}, "on_each_pair's_order": {"agree": 1, "disagree": 0}, "mean_difference": -2.5, "mean_absolute_difference_as_percent_of_the_mean_size": 5.2, "mean_absolute_difference_in_changes_between_members_as_percent_of_their_mean_size": 22.7}, "LAK against HSE06": {"on_each_member's_sign": {"agree": 2, "disagree": 0}, "on_each_pair's_order": {"agree": 1, "disagree": 0}, "mean_difference": -4.0, "mean_absolute_difference_as_percent_of_the_mean_size": 8.3, "mean_absolute_difference_in_changes_between_members_as_percent_of_their_mean_size": 18.2}}}]}